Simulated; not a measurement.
{"formula": "SrPo", "space_group": "Fm-3m", "property": "Seebeck coefficient against doping and temperature", "of": {"carriers": "electrons"}, "method": {"name": "Boltzmann equation at a constant relaxation time, on r²SCAN's bands with spin–orbit coupling and without rVV10", "program": "The DFT code and BoltzTraP2 26.3.1", "known_error": "In our only tests with gaps over 1 eV in r²SCAN, on three oxides and TiCoSb, whose gaps reach 2.2 eV, it fell short of all 14 measured coefficients, typically by a third."}, "notes": ["BoltzTraP2 interpolated the bands from 104 k-points that symmetry leaves distinct, and misses further points near the edges by about 1 meV.", "Each mass is that of one parabolic band with as many electrons and the same conductivity or Seebeck coefficient.", "While one sign of carrier conducts, the coefficient depends on how the relaxation time changes with energy, and not on its length. The second set of values has scattering in proportion to the density of states, which in doped crystals missed measurements by more, nearly always falling short, and sometimes had the wrong sign.", "The highest power factor is sought among the dopings of 10¹⁷ to 10²¹ per cm³ that give the coefficient the carriers' own sign, and leave the Fermi level within 0.5 eV of the gap.", "Doping only moves the Fermi level in the static crystal's bands, which is crude at 10²¹ per cm³. Phonon drag and polarons are left out, and whether the crystal can be so doped or so heated isn't calculated.", "The remaining notes are on the crystal's structure and ground state.", "Rough estimates, from structures that learned potentials relaxed, put some other structures of this formula higher, and DFT didn't calculate them.", "Nearly all the compounds of Po from which the hull is built are copies of like elements' compounds, so a missing competing phase is likelier than usual.", "Without spin–orbit coupling, the gap in r²SCAN+rVV10 of a compound of Pb, Bi or Po can be far wider than the real one, as it is in PbTe and Bi₂Te₃.", "With spin–orbit coupling a gap in r²SCAN+rVV10 is usually too narrow, so it needn't be nearer the real one than the gap without."], "caution": "Some of these results are doubtful; see the notes after them.", "values": {"net_doping_per_cm3": [1e+18, 1e+19, 1e+20, 1e+21], "seebeck_coefficient_microvolt_per_K": {"300 K": [-478, -283, -112, -28], "600 K": [-569, -371, -184, -56], "900 K": [-620, -425, -233, -82]}, "seebeck_coefficient_with_scattering_by_density_of_states_microvolt_per_K": {"300 K": [-428, -236, -79, -14], "600 K": [-519, -322, -141, -29], "900 K": [-568, -374, -185, -45]}, "conductivity_over_relaxation_time_1e18_per_ohm_m_s": {"300 K": [0.081, 0.81, 7.8, 68], "600 K": [0.078, 0.78, 7.6, 67], "900 K": [0.075, 0.75, 7.4, 66]}, "undoped_seebeck_coefficient_microvolt_per_K": {"600 K": -129, "900 K": -124}, "undoped_seebeck_coefficient_with_scattering_by_density_of_states_microvolt_per_K": {"600 K": 231, "900 K": 117}, "undoped_conductivity_over_relaxation_time_1e18_per_ohm_m_s": {"600 K": 6e-05, "900 K": 0.0052}, "undoped_carriers_of_each_sign_per_cm3": {"600 K": 420000000000000.0, "900 K": 3.9e+16}, "fermi_level_above_the_conduction_band_bottom_eV": {"300 K": [-0.08, -0.02, 0.08, 0.38], "600 K": [-0.21, -0.09, 0.05, 0.37], "900 K": [-0.37, -0.19, 0.01, 0.36]}, "conductivity_mass_in_electron_masses": {"300 K": [0.35, 0.35, 0.36, 0.41], "600 K": [0.36, 0.36, 0.37, 0.42], "900 K": [0.38, 0.38, 0.38, 0.43]}, "seebeck_mass_in_electron_masses": {"300 K": [0.89, 0.89, 0.89, 0.93], "600 K": [0.9, 0.9, 0.9, 0.94], "900 K": [0.91, 0.91, 0.91, 0.95]}, "highest_power_factor_over_relaxation_time_1e10_W_per_m_K2_s": {"300 K": 10, "600 K": 28, "900 K": 50}, "doping_at_that_power_factor_per_cm3": {"300 K": 7e+19, "600 K": 2e+20, "900 K": 4e+20}, "seebeck_coefficient_at_that_power_factor_microvolt_per_K": {"300 K": -134, "600 K": -134, "900 K": -135}, "gap_of_these_bands_eV": 1.2}, "structure": {"cell": {"a": 6.811}, "sites": [["Sr", "4a", 0, 0, 0], ["Po", "4b", 0.5, 0.5, 0.5]], "relaxed_in": "r²SCAN+rVV10", "starting_structure": "a measured one from the Crystallography Open Database"}, "ground_state": {"method": "r²SCAN+rVV10", "program": "dft", "energy_above_hull_meV_per_atom": 0, "magnetic_order": "none"}, "notes_on_the_results": {"notes": ["The bands have a gap of 1.20 eV, against a gap of 1.96 eV without spin–orbit coupling.", "Within 0.3 eV of their bottom, the conduction bands have minima at X (3 valleys). Valleys with a barrier of under 15 meV between them count as one.", "The undoped values hang on the gap, and the coefficient above all on the assumption that electrons and holes have the same relaxation time. At 600 and 900 K the two sets disagree even in its sign, so the bands alone don't settle it. At 600 and 900 K they hold only for a perfect crystal, since a real one's defects can outnumber so few carriers. At 600 K the coefficient can be tens of μV/K off, since the sums count no state over 18 kT from the Fermi level. At 300 K the gap is too wide for the sums to give them."]}, "run_times": {"this_property": ["r²SCAN single point, 2 runs (2 atoms): 1 s (5×5×5 k-mesh) and 2 s (8×8×8 k-mesh) on 4 vCPUs (AMD EPYC).", "r²SCAN single point with band energies, 3 runs (2 atoms, 5×5×5 k-mesh): from 1 s (bands at 6 k-points) to 2 s (bands at 12 k-points) on 4 vCPUs (AMD EPYC), summing to 5 s.", "r²SCAN+SOC single point with band energies, 4 runs (2 atoms, 5×5×5 k-mesh): from 4 s (bands at 7 k-points) to 16 s (bands at 40 k-points) on 4 vCPUs (AMD EPYC), summing to 44 s.", "BoltzTraP2, band interpolation and Boltzmann transport (2 atoms, 3 bands, 104 irreducible k-points): 9 s on 4 vCPUs (AMD EPYC).", "BoltzTraP2, band interpolation and search for valleys (2 atoms, 3 bands, 104 irreducible k-points): 11 s on 4 vCPUs (AMD EPYC).", "Together these used 4.8 vCPU-minutes."]}}